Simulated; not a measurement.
{"formula": "Na2SbF5", "space_group": "P2_12_12_1", "property": "Bader charges", "method": {"name": "r²SCAN, with Bader's analysis of the density", "program": "our DFT code", "known_error": "In our tests on over 100 crystals, our DFT code's and VASP's mean charges of an element differed by 0.01 e in the median, and by about 0.3 e at most, in perchlorates, where our DFT code's match a calculation with all the electrons."}, "notes": ["A Bader charge is not an oxidation state: in a salt it's usually smaller, and in an alloy it also counts how the atoms share the space.", "Our own script averages the atoms' charges, and gives any maximum of the density on a bond between two like atoms of a non-metal or metalloid to those atoms.", "The values leave out spin–orbit coupling.", "The remaining notes are on the crystal's structure and ground state.", "The gap of a halide in r²SCAN is typically 25 to 35% too narrow, by our tests."], "caution": "The crystal's structure or ground state is in some doubt; see the notes after the results.", "structure": {"cell": {"a": 5.414, "b": 8.092, "c": 11.098}, "sites": [["Na", "4a", 0.0027, 0.1103, 0.2385], ["Na", "4a", 0.0799, 0.6447, 0.9352], ["Sb", "4a", 0.0128, 0.0766, 0.8797], ["F", "4a", 0.1135, -0.0015, 0.7091], ["F", "4a", 0.1384, 0.5554, 0.4475], ["F", "4a", 0.1811, 0.36, 0.2058], ["F", "4a", 0.1735, 0.3627, 0.627], ["F", "4a", 0.2185, 0.1022, 0.4259]], "relaxed_in": "r²SCAN", "starting_structure": "a calculated one from the Materials Project"}, "values": {"mean_charges_e": {"Na": 0.91, "Sb": 2.21, "F": -0.8}, "mean_basin_volumes_Å3": {"Na": 8.3, "Sb": 21.1, "F": 16.5}}, "ground_state": {"method": "r²SCAN", "program": "our DFT code", "energy_above_hull_meV_per_atom": 0, "magnetic_order": "none"}, "notes_on_the_results": {"notes": ["The remaining notes are on the crystal's structure and ground state.", "Learned potentials relaxed some other structures of this formula and put them higher, and DFT didn't calculate them, so one may still be lower."]}, "run_times": {"this_property": ["Our DFT code, r²SCAN single point with Bader charges (32 atoms, 90 k-points): 22 s on 16 vCPUs (AMD EPYC)."]}}